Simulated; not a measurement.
{"formula": "ZrNiIrIn", "space_group": "F-43m", "property": "optical response and colour of a metal", "method": {"name": "r²SCAN", "program": "dft", "known_error": "In our tests on 21 metals, its reflectance near 633 nm missed the measured one by 4 percentage points in the median, but by 19 to 28 in copper, TiN and AuAl₂, and in an earlier test by 38 in VN."}, "notes": ["The spectrum is that of independent particles, without local fields or spin–orbit coupling. The free electrons' damping isn't calculated, but taken as 0.1 eV. The transitions between bands are smeared by 0.1 eV, and their lifetimes, which would smooth peaks and dips, are left out.", "A reflectance is a flat surface's at normal incidence, and the colour is that of its mirror reflection in daylight. They and ε are means over polarisations. The film is free-standing and has that mean ε, and the sunlight is AM1.5G. The sphere is far smaller than the wavelength, and a value for a range is a mean over photon energy. The dip is the lowest clear local minimum from 390 to 750 nm, and its place is only rough.", "These are the figures of the magnetic order that is given, and can change much with that order. The plasma energy and colour can be far off if the moments are false. Its magnetic order, with its orbitals, has less symmetry than the structure, and so adds to any difference between polarisations. Domains, or warmth, would average that part out."], "caution": "The crystal's structure or ground state is in some doubt; see the notes after the results.", "structure": {"cell": {"a": 6.417}, "sites": [["Zr", "4a", 0, 0, 0], ["Ni", "4c", 0.25, 0.25, 0.25], ["Ir", "4d", 0.75, 0.75, 0.75], ["In", "4b", 0.5, 0.5, 0.5]], "relaxed_in": "r²SCAN", "starting_structure": "a calculated one from the Alexandria database"}, "values": {"unscreened_plasma_energy_of_free_electrons_eV": null, "lowest_plasmon_eV": null, "interband_onset_eV": null, "reflectance_percent": {"450 nm": 48, "550 nm": 42, "633 nm": 41, "650 nm": 42}, "permittivity_at_633_nm": {"ε1": 6.6, "ε2": 13}, "dip_in_reflectance": {"wavelength_nm": 600, "reflectance_percent": 39}, "interband_ε2": {"0.5 eV": 81, "0.75 eV": 93, "1 eV": 38, "1.25 eV": 18, "1.5 eV": 13, "2 eV": 12, "3 eV": 17, "5 eV": 12}, "colour_CIELAB": {"L*": 71, "a*": 0, "b*": -6, "C*": 6}, "sunlight_absorbed_by_an_opaque_piece_percent": 48, "daylight_through_a_10_nm_film_percent": 30, "width_of_hyperbolic_range_eV": null, "absorption_of_a_small_sphere_in_water_um2_per_um3": {"400 to 700 nm": 10, "700 to 1350 nm": 6.5}, "mean_interband_ε2_from_800_to_2500_nm": 50}, "ground_state": {"method": "r²SCAN", "program": "dft", "energy_above_hull_meV_per_atom": 29, "magnetic_order": "antiferromagnetic"}, "notes_on_the_results": {"notes": ["In this method it is a semimetal, whose few free carriers depend on how the Fermi level is smeared. Their plasma energy comes out about 1.1 eV (1.2 at 35° from a, 1.2 at 45° from b and 1.0 at 55° from c), which is too rough to count as a value, and the plasmon gets none either.", "Up to 8 eV, the mean ε₂ of the transitions between bands has local peaks of 106 at 0.6 eV and 19 at 2.7 eV. It is already over 1 at 0.3 eV, the lowest energy that is looked at, so no onset is given.", "Between 0.5 and 5 eV, a small sphere of it in water absorbs with its most prominent peak at 1.38 eV, where its cross-section for each volume is 9.7 μm² per μm³ and ε is 0.89 + 14i. By 5 eV that cross-section has risen further, to 44. The sphere's plasmon needs ε₁ near −3.5 and a small ε₂.", "The order of its spins splits polarisations that the structure makes alike, so its contrast between polarisations and any hyperbolic range may owe something to that order, and aren't given as values.", "The remaining notes are on the crystal's structure and ground state.", "Only some starts reach its moments, and DFT often gives such a metal moments that the real one lacks, so this one's may not be real.", "Spin–orbit coupling takes the ground state's density of states at the Fermi level from 0.16 to 0.20 per eV per atom."]}, "run_times": {"this_property": ["r²SCAN single point with independent-particle optics (8 atoms, 864 k-points, 130 bands, k·p interpolation between the k-points, spin-polarised): 93 s on 16 vCPUs (AMD EPYC)."]}}